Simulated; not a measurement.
{"formula": "Ti10GaSb6", "space_group": "P-31m", "property": "plasma frequency and Fermi velocity", "method": {"name": "r²SCAN", "program": "The DFT code and BoltzTraP2 26.3.1", "known_error": "In our tests on 28 metals, its plasma frequencies missed the measured ones by 13% in the median and were mostly too high, most of all in the magnets Fe and FeSn, at 1.7 and 2.6 times the measured."}, "notes": ["BoltzTraP2 interpolated the bands from 621 irreducible k-points. The sums over the Fermi surface are at 300 K, without spin–orbit coupling. The plasma frequency is Drude's, unscreened. All electrons are taken to have one mean free path λ, which isn't calculated. Correlations that make electrons heavier are left out."], "structure": {"cell": {"a": 8.091, "c": 5.5}, "sites": [["Ti", "2c", "1/3", "2/3", 0], ["Ti", "2d", "1/3", "2/3", 0.5], ["Ti", "6k", 0.2615, 0, 0.2634], ["Ga", "1a", 0, 0, 0], ["Sb", "6k", 0.3855, 0, 0.7521]], "relaxed_in": "r²SCAN", "starting_structure": "a calculated one from the Alexandria database"}, "values": {"plasma_frequency_eV": 2.03, "rms_fermi_velocity_1e5_m_per_s": 2.1, "resistivity_times_mean_free_path_1e-16_ohm_m2": 28.7, "lowest_plasma_frequency_eV": 1.59, "highest_plasma_frequency_eV": 2.71, "resistivity_times_mean_free_path_along_best_axis_1e-16_ohm_m2": 18.0, "resistivity_times_mean_free_path_along_worst_axis_1e-16_ohm_m2": 40.9}, "ground_state": {"method": "r²SCAN", "program": "dft", "energy_above_hull_meV_per_atom": 6, "magnetic_order": "none"}, "notes_on_the_results": {"notes": ["The plasma frequency is 1.59 eV in the ab plane and 2.71 along c, with a root mean square of 2.03. On their own k-mesh, these sums have 0.66 states per eV and atom at the Fermi level.", "The resistivity times λ is 40.9 × 10⁻¹⁶ Ω m² in the ab plane and 18.0 along c, with a harmonic mean of 28.7."]}, "run_times": {"this_property": ["r²SCAN single point with band energies, 7 runs (17 atoms, 175 k-points): from 11 s (bands at 44 k-points) to 50 s (bands at 621 k-points) on 16 vCPUs (AMD EPYC), summing to 3.5 min.", "BoltzTraP2, band interpolation and Boltzmann transport, 4 runs (17 atoms, 9 bands): from 4 s (44 irreducible k-points) to 7 s (621 irreducible k-points) on 4 vCPUs (AMD EPYC), summing to 19 s.", "Together these used 58 vCPU-minutes."]}}